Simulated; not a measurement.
{"formula": "RbTlMoBr6", "space_group": "P-31c", "property": "magnetic ground state among collinear orders", "method": {"name": "r²SCAN+U+rVV10 (U = 2.7 eV on Mo)", "program": "dft", "known_error": "On oxides and halides with a U in our tests, it told rightly whether a magnet has a net moment or is an antiferromagnet in 158 of 184, missed measured ordered moments by 0.3 μB on average, and gave an order to 10 of 11 that really have none. Its competing phases and elements may have used any of our builds. Put on one zero, their energies agreed within 0.13 meV per atom in nine of ten, but about one magnetic run in fifty ended in another state."}, "notes": ["The moments are spins alone, and a site's is that within a sphere whose radius is about 0.4 of its atom's shortest bond. That holds only a third to three quarters of a 4d or 5d ion's spin.", "The values with spin–orbit coupling rest on a further run, with no atom moved and the spins started along c. All the others leave it out."], "caution": "Some of these results are doubtful; see the notes after them.", "values": {"magnetic_order": "ferromagnetic", "kind_of_order_is_decided_in_this_method": false, "net_moment_μB_per_formula_unit": 2.0, "magnetisation_T": 0.071, "site_moments_μB": {"Tl": -0.23, "Mo": 2.22, "Br": -0.08}, "with_spin_orbit": {"sizes_of_spin_moments_μB": {"Tl": 0.23, "Mo": 2.22}, "net_spin_moment_μB_per_formula_unit": 2.0}, "without_it_on_the_same_k_points": {"sizes_of_spin_moments_μB": {"Tl": 0.23, "Mo": 2.22}, "net_spin_moment_μB_per_formula_unit": 2.0}, "list_of_orders": [{"order": "spins opposed in none of the Mo–Mo pairs at 7.35 Å and all at 8.17 Å", "energy_meV_per_magnetic_atom": 0.0}, {"order": "spins opposed in none of the Mo–Mo pairs at 7.35 Å and half at 8.17 Å", "energy_meV_per_magnetic_atom": 0.0}, {"order": "parallel spins", "energy_meV_per_magnetic_atom": 0}, {"order": "spins opposed in 2/3 of the Mo–Mo pairs at 7.35 Å and 1/3 at 8.17 Å", "energy_meV_per_magnetic_atom": 105}]}, "structure": {"cell": {"a": 7.348, "c": 13.974}, "sites": [["Rb", "2b", 0, 0, 0], ["Tl", "2c", "1/3", "2/3", 0.25], ["Mo", "2d", "2/3", "1/3", 0.25], ["Br", "12i", 0.039, 0.3863, 0.6405]], "relaxed_in": "r²SCAN+U+rVV10 (U = 2.7 eV on Mo)", "starting_structure": "a calculated one from the Alexandria database"}, "ground_state": {"method": "r²SCAN+U+rVV10", "program": "dft", "energy_above_hull_meV_per_atom": 68}, "notes_on_the_results": {"notes": ["By their coarse meshes of k-points, the list's energies can be several meV off.", "The magnetic order is undecided, since the lowest states are too close to rank with confidence. One of them has opposed spins and no net moment, and the values are for another.", "This is the lowest state found from seven collinear starts. The list's distances and energies, per Mo, are from rougher runs with fewer k-points, on the structure relaxed from parallel spins. With the full k-points, and relaxed only where that promised a gain, the best other state lies within 0.1 meV per Mo of it. The gap depends on the order: in r²SCAN+U+rVV10 and on the same k-points, another state, with opposed spins and no net moment, has a gap that is 0.10 eV wider. The list leaves out further states, from +105 up.", "The gap in r²SCAN+U+rVV10 may be too narrow, but a U on Mo or W can also open a gap in a crystal that is really a metal."]}}